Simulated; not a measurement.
{"formula": "Sr2ZnF6", "space_group": "Cmce", "property": "Seebeck coefficient against doping and temperature", "of": {"carriers": "holes"}, "method": {"name": "Boltzmann equation at a constant relaxation time, on HSE06's bands with spin–orbit coupling, as our own script fitted them to its levels and r²SCAN's", "program": "The DFT code and BoltzTraP2 26.3.1", "known_error": "In our only tests with gaps over 1 eV in r²SCAN, on three oxides and TiCoSb, whose gaps reach 2.2 eV, it fell short of all 14 measured coefficients, typically by a third."}, "notes": ["BoltzTraP2 interpolated the bands from 190 k-points that symmetry leaves distinct, and misses further points near the edges by about 1 meV.", "Each mass is that of one parabolic band with as many holes and the same conductivity or Seebeck coefficient.", "While one sign of carrier conducts, the coefficient depends on how the relaxation time changes with energy, and not on its length. The second set of values has scattering in proportion to the density of states, which in doped crystals missed measurements by more, nearly always falling short, and sometimes had the wrong sign.", "Doping only moves the Fermi level in the static crystal's bands, which is crude at 10²¹ per cm³. Phonon drag and polarons are left out, and whether the crystal can be so doped or so heated isn't calculated.", "The remaining notes are on the crystal's structure and ground state.", "The gap of a halide in r²SCAN is typically 25 to 35% too narrow, by our tests."], "caution": "Some of these results are doubtful; see the notes after them.", "structure": {"cell": {"a": 5.466, "b": 15.97, "c": 5.764}, "sites": [["Sr", "8f", 0, 0.1586, 0.4989], ["Zn", "4a", 0, 0, 0], ["F", "8e", 0.25, 0.0414, 0.25], ["F", "8e", 0.25, 0.2428, 0.25], ["F", "8f", 0, 0.1147, 0.8986]], "relaxed_in": "r²SCAN", "starting_structure": "a calculated one from the Alexandria database"}, "values": {"net_doping_per_cm3": [1e+18, 1e+19, 1e+20, 1e+21], "seebeck_coefficient_microvolt_per_K": {"300 K": [811, 612, 414, 215], "600 K": [843, 645, 446, 245], "900 K": [859, 661, 462, 262]}, "seebeck_coefficient_with_scattering_by_density_of_states_microvolt_per_K": {"300 K": [777, 579, 386, 221], "600 K": [868, 670, 471, 275], "900 K": [891, 693, 494, 294]}, "seebeck_coefficient_by_axis_microvolt_per_K": {"a": {"300 K": [822, 623, 424, 222], "600 K": [850, 651, 452, 251], "900 K": [866, 668, 469, 268]}, "b": {"300 K": [726, 528, 331, 140], "600 K": [783, 585, 386, 187], "900 K": [804, 606, 407, 206]}, "c": {"300 K": [808, 610, 412, 213], "600 K": [840, 642, 443, 241], "900 K": [855, 657, 458, 257]}}, "conductivity_over_relaxation_time_1e18_per_ohm_m_s": {"300 K": [0.0047, 0.047, 0.46, 4.5], "600 K": [0.0042, 0.042, 0.42, 4.2], "900 K": [0.004, 0.04, 0.4, 3.9]}, "conductivity_over_relaxation_time_by_axis_1e18_per_ohm_m_s": {"a": {"300 K": [0.0062, 0.062, 0.63, 6.3], "600 K": [0.006, 0.06, 0.6, 6.0], "900 K": [0.0058, 0.058, 0.58, 5.8]}, "b": {"300 K": [0.00061, 0.0061, 0.059, 0.44], "600 K": [0.00031, 0.0031, 0.031, 0.27], "900 K": [0.00022, 0.0022, 0.022, 0.2]}, "c": {"300 K": [0.0071, 0.071, 0.71, 6.9], "600 K": [0.0063, 0.063, 0.63, 6.2], "900 K": [0.0058, 0.058, 0.58, 5.7]}}, "fermi_level_below_the_valence_band_top_eV": {"300 K": [-0.17, -0.11, -0.05, 0.01], "600 K": [-0.4, -0.28, -0.16, -0.04], "900 K": [-0.63, -0.46, -0.28, -0.09]}, "conductivity_mass_in_electron_masses": {"300 K": [6.1, 6.1, 6.1, 6.2], "600 K": [6.7, 6.7, 6.7, 6.8], "900 K": [7.1, 7.1, 7.1, 7.2]}, "seebeck_mass_in_electron_masses": {"300 K": [12, 12, 12, 11], "600 K": [7.5, 7.5, 7.4, 7.0], "900 K": [5.7, 5.7, 5.6, 5.4]}, "highest_power_factor_over_relaxation_time_1e10_W_per_m_K2_s": {"300 K": 21, "600 K": 25, "900 K": 27}, "doping_at_that_power_factor_per_cm3": {"300 K": 1e+21, "600 K": 1e+21, "900 K": 1e+21}, "seebeck_coefficient_at_that_power_factor_microvolt_per_K": {"300 K": 215, "600 K": 245, "900 K": 262}, "gap_of_these_bands_eV": 7.24}, "ground_state": {"method": "r²SCAN", "program": "dft", "energy_above_hull_meV_per_atom": 31, "magnetic_order": "none"}, "notes_on_the_results": {"notes": ["The holes are so heavy that they may hop rather than move in bands, which the calculation assumes.", "The bands are r²SCAN's, corrected by a fit to HSE06's own levels at 38 k-points. Near the edges the fit misses a point that is left out of it by about 3 meV, on average.", "The bands have a gap of 7.24 eV, against a gap of 5.55 eV in r²SCAN with spin–orbit coupling.", "Within 0.3 eV of their top, the valence bands have maxima at the zone-boundary point k = (0, 1, 0) (one valley), at the zone-boundary point k = (0.5, 0.5, 0.5) (one valley, 0.04 eV lower) and at the zone-boundary point k = (0, 1, 0) (one valley, 0.18 eV lower). Here k is in the reciprocal axes of the conventional cell. Valleys with a barrier of under 15 meV between them count as one.", "The values without an axis are for grains of all orientations side by side. It can conduct under 5% as well along b as it does at best, so the coefficient there is of little use.", "The highest power factor is sought among the dopings of 10¹⁷ to 10²¹ per cm³ that give the coefficient the carriers' own sign, and leave the Fermi level within 0.5 eV of the gap. At 300, 600 and 900 K it is still rising at one of those limits."]}, "run_times": {"this_property": ["r²SCAN+SOC single point with band energies, 6 runs (18 atoms, 36 k-points): from 14 s (bands at 4 k-points) to 99 s (bands at 91 k-points) on 16 vCPUs (Intel Xeon), summing to 4.6 min.", "Gaussian-process model of a hybrid's correction to the bands, 3 runs: 1 s each on 4 vCPUs (AMD EPYC), summing to 3 s.", "HSE06+SOC single point with band energies, 3 runs (18 atoms, 3×3×3 k-mesh, light settings): from 82 s (bands at 9 k-points) to 1.9 min (bands at 12 k-points) on 32 vCPUs (Intel Xeon), summing to 4.9 min.", "BoltzTraP2, band interpolation and Boltzmann transport (18 atoms, 10 bands, 190 irreducible k-points): 5 s on 4 vCPUs (AMD EPYC).", "BoltzTraP2, band interpolation and search for valleys (18 atoms, 10 bands, 190 irreducible k-points): 3 s on 4 vCPUs (AMD EPYC).", "Together these used 3.9 vCPU-hours."]}}